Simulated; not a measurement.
{"formula": "Cs3Ce2YSe6", "space_group": "C2/m", "property": "Bader charges", "method": {"name": "r²SCAN+rVV10, with Bader's analysis of the density", "program": "our DFT code", "known_error": "In our tests on over 100 crystals, our DFT code's and VASP's mean charges of an element differed by 0.01 e in the median, and by about 0.3 e at most, in perchlorates, where our DFT code's match a calculation with all the electrons."}, "notes": ["A Bader charge is not an oxidation state: in a salt it's usually smaller, and in an alloy it also counts how the atoms share the space.", "Our own script averages the atoms' charges, and gives any maximum of the density on a bond between two like atoms of a non-metal or metalloid to those atoms.", "The remaining notes are on the crystal's structure and ground state.", "r²SCAN leaves the 4f electron of trivalent Ce at the Fermi level, which can make an insulator a metal. A partly filled 4f shell has several states in r²SCAN, and a calculation can end in one that is up to 0.1 eV per atom above the lowest.", "r²SCAN+rVV10 can choose the wrong magnetic order, or give one to a crystal that really has none."], "caution": "The crystal's structure or ground state is in some doubt; see the notes after the results.", "values": {"mean_charges_e": {"Cs": 0.77, "Ce": 1.82, "Y": 1.98, "Se": -1.32}, "mean_basin_volumes_Å3": {"Cs": 38.1, "Ce": 21.6, "Y": 15.7, "Se": 39.0}}, "structure": {"cell": {"a": 7.526, "b": 13.034, "c": 8.682, "beta": 106.8}, "sites": [["Cs", "2a", 0, 0, 0], ["Cs", "4g", 0, 0.3313, 0], ["Ce", "4h", 0, 0.1665, 0.5], ["Y", "2d", 0, 0.5, 0.5], ["Se", "4i", 0.2395, 0, 0.6905], ["Se", "8j", 0.2252, 0.338, 0.6894]], "relaxed_in": "r²SCAN+rVV10", "starting_structure": "a calculated one from the Alexandria database"}, "ground_state": {"method": "r²SCAN+rVV10", "program": "our DFT code", "energy_above_hull_meV_per_atom": 3, "magnetic_order": "antiferromagnetic", "kind_of_order_is_decided_in_this_method": false}, "notes_on_the_results": {"notes": ["The remaining notes are on the crystal's structure and ground state.", "The magnetic order is undecided, since the lowest states are too close to rank with confidence.", "The gap depends on the order: in r²SCAN+rVV10 and on the same k-points, another state, with a net moment of 2.0 μB per formula unit, has a gap that is 0.09 eV narrower.", "Beside the open 4f shell of trivalent Ce, the gap in r²SCAN+rVV10 usually opens at the 4f levels, and one of this size was typically a third of HSE06's in our tests."]}, "run_times": {"this_property": ["Our DFT code, r²SCAN+rVV10 single point with Bader charges (12 atoms, 100 k-points, spin-polarised): 1.9 min on 16 vCPUs (Intel Xeon)."]}}